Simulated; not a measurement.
{"formula": "SrCa2Ag2Ge2", "space_group": "R-3m", "property": "optical response and colour of a metal", "method": {"name": "r²SCAN", "program": "dft", "known_error": "In our tests on 21 metals, its reflectance near 633 nm missed the measured one by 4 percentage points in the median, but by 19 to 28 in copper, TiN and AuAl₂, and in an earlier test by 38 in VN."}, "notes": ["The spectrum is that of independent particles, without local fields or spin–orbit coupling. The free electrons' damping isn't calculated, but taken as 0.1 eV. The transitions between bands are smeared by 0.1 eV, and their lifetimes, which would smooth peaks and dips, are left out.", "A reflectance is a flat surface's at normal incidence, and the colour is that of its mirror reflection in daylight. They and ε are means over polarisations. The film is free-standing and has that mean ε, and the sunlight is AM1.5G. The sphere is far smaller than the wavelength, and a value for a range is a mean over photon energy.", "r²SCAN puts the filled d bands of Ag too high, so any transitions from them begin too low, in a true metal by some tenths of an eV."], "caution": "Some of these results are doubtful; see the notes after them.", "values": {"unscreened_plasma_energy_of_free_electrons_eV": null, "polarisation_of_plasmon_and_onset": "none, as they are those of the mean ε", "lowest_plasmon_eV": null, "interband_onset_eV": null, "reflectance_percent": {"450 nm": 53, "550 nm": 52, "633 nm": 46, "650 nm": 44}, "permittivity_at_633_nm": {"ε1": 22, "ε2": 13}, "interband_ε2": {"0.5 eV": 1.2, "0.75 eV": 1.0, "1 eV": 5.4, "1.25 eV": 10, "1.5 eV": 7.9, "2 eV": 16, "3 eV": 13, "5 eV": 5.4}, "colour_CIELAB": {"L*": 76, "a*": -3, "b*": -2, "C*": 3}, "sunlight_absorbed_by_an_opaque_piece_percent": 57, "daylight_through_a_10_nm_film_percent": 19, "width_of_hyperbolic_range_eV": 0.0, "absorption_of_a_small_sphere_in_water_um2_per_um3": {"400 to 700 nm": 11, "700 to 1350 nm": 2.7}, "mean_interband_ε2_from_800_to_2500_nm": 5.4}, "structure": {"cell": {"a": 4.696, "c": 27.908}, "sites": [["Sr", "3a", 0, 0, 0], ["Ca", "6c", 0, 0, 0.1279], ["Ag", "6c", 0, 0, 0.4091], ["Ge", "6c", 0, 0, 0.2503]], "relaxed_in": "r²SCAN", "starting_structure": "a calculated one from the Alexandria database"}, "ground_state": {"method": "r²SCAN", "program": "dft", "energy_above_hull_meV_per_atom": 33, "magnetic_order": "none"}, "notes_on_the_results": {"notes": ["In this method it is a semimetal, whose few free carriers depend on how the Fermi level is smeared. Their plasma energy comes out about 1.1 eV (1.2 across c and 1.0 along c), which is too rough to count as a value, and the plasmon gets none either.", "Up to 8 eV, the mean ε₂ of the transitions between bands has local peaks of 11 at 1.2 eV and 23 at 2.4 eV. It is already over 1 at 0.3 eV, the lowest energy that is looked at, so no onset is given.", "At 633 nm, by axis, ε is 25 + 17i across c and 17 + 3.6i along c. Depending on the polarisation, it reflects 50% across c and 37% along c, a contrast of 13 points.", "The absorption of a small sphere of it in water has no strong, clear peak between 0.5 and 5 eV, but rises to 82 μm² per μm³ by 5 eV. The sphere's plasmon needs ε₁ near −3.5 and a small ε₂.", "From 2.58 eV to 3.65 eV, ε₁ is negative for one polarisation and positive for another, and that is the widest of several such stretches. But to count as hyperbolic it has to be larger in size than ε₂ in both, and no such range is 0.05 eV wide. Within that stretch it comes nearest at 2.90 eV, where ε is −4.1 + 15i across c and 3.8 + 14i along c."]}, "run_times": {"this_property": ["r²SCAN single point with independent-particle optics (7 atoms, 392 k-points, 114 bands, k·p interpolation between the k-points): 61 s on 4 vCPUs (AMD EPYC)."]}}